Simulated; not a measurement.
{"reaction": "TaF5 + H2O → TaF4(OH) + HF", "what": "Exchange of F in tantalum pentafluoride with H2O, in the gas", "ligands": {"OH": "hydroxo"}, "about": "Each species is calculated as one uncharged molecule in vacuum, in its lowest form found, whatever its form in a real solid, liquid or vapour. Molecules are chosen to fill series, and some have never been made.", "series": ["Exchange of X in TaX5 with H2O, in the gas", "Exchange of F in TaF5 with a co-reactant, in the gas"], "method": {"program": "The DFT code, in Gaussian basis sets, with all electrons and scalar relativity (X2C).", "structures": "Shapes, conformers and spins were searched with the learned potential OrbMol-v2. The lowest few of each spin were then relaxed in PBE0-D3(BJ), which also gave the harmonic vibrations. That used x2c-TZVPPall on C and H, and the energies' basis on other atoms.", "energies": "Single points on those structures, each with a search for lower electronic states, in x2c-TZVPPall (quadruple zeta from K on) with added diffuse functions, and with no counterpoise correction. Open shells are unrestricted, and so is a singlet where that lowers it. Each species has the spin that is lowest in ωB97M-V, which is the main method. ωB97M(2) is a double hybrid.", "CCSD(T)": "On restricted Hartree–Fock orbitals, in x2c-TZVPPall, plus MP2's change on going to x2c-QZVPPall with added diffuse functions. Hf to Hg instead have cc-pwCVTZ-PP and cc-pwCVQZ-PP, with core potentials. The valence is correlated, with any shells just under it, and the rest is frozen. It isn't extrapolated to a complete basis.", "thermal_terms": "An ideal gas at 1 bar, of rigid rotors with PBE0-D3(BJ)'s unscaled harmonic vibrations. The entropy of modes under about 100 cm⁻¹ is damped by Grimme's formula. Only one conformer counts, so entropies and free energies of floppy molecules are rough. All the methods share these terms, and the spin–orbit shift.", "charges_and_bond_orders": "Intrinsic charges and spin populations come from the DFT code's own form of intrinsic atomic orbitals, and bond orders are Wiberg–Mayer indices in similar orbitals.", "spin_orbit_coupling": "Its shift is that of self-consistent two-component PBE0, in a triple-zeta basis with spin–orbit core potentials on heavy atoms. A light degenerate radical has its first-order lowering instead, and a free F, Cl or Br atom has its hydride's shift plus that lowering (an atom's from the DFT code's built-in PBE atom)."}, "check_against_measurements": "This reaction counts as unchecked, as the check had too few cases like it. On 30 measured exchange enthalpies (nearly all the mean, per ligand, of replacing all of a centre's halides, methyls or hydrides with HF or water), ωB97M-V is off by a mean of 5 kJ/mol (11%), and passes the marks that were set beforehand.", "check_of_the_search": "Of 139 random reactions that were searched again, with 2.5 times the effort and other random starts, 0 of 263 species and 2 of 32 saddles came out over 4 kJ/mol lower. The largest fall in a barrier was 41 kJ/mol (13%). The reaction enthalpies moved by a mean of 0.1 kJ/mol (0.04%). That leaves out 1 whose repeat hadn't ended.", "products_less_reactants": {"enthalpy_at_298_K_kJ_per_mol": {"ωB97M-V": 24.5, "PBE0-D3(BJ)": 23.6, "r²SCAN-D4": 28.1, "ωB97M(2)": 23.7, "CCSD(T)": 23.6}, "agreement": "The 5 values agree on its sign. They span 5 kJ/mol, or 18% of ωB97M-V's.", "its_parts_kJ_per_mol": {"ωB97M-V electronic energy": 27.5, "spin–orbit shift": -0.1, "PBE0-D3(BJ) zero-point energy": -3.1, "heating to 298 K": 0.2}, "PBE0-D3(BJ)_entropy_at_298_K_J_per_mol_K": 7, "ωB97M-V_Gibbs_energy_at_1_bar_kJ_per_mol": {"298 K": 22, "500 K": 20, "700 K": 18}, "D3(BJ)_dispersion's_part_of_PBE0's_value_kJ_per_mol": -1.4}, "barrier": {"path": "One step, in the reactant's spin, in which one molecule of the co-reactant binds to the centre, and passes a hydrogen to the leaving ligand's donor atom. No other mechanism was searched, and one may be faster. Any complex of the two reactants isn't calculated here. Where a Lewis acid meets a base such as NH3 or H2O, the barrier from their complex can be higher by 100 kJ/mol or more.", "search": "It's the lowest found in 16 tries with the learned potential OrbMol-v2, refined in PBE0-D3(BJ). It was followed downhill to both sides in PBE0-D3(BJ) too.", "check_against_measurements": "This kind of step is unchecked, as the check had no such case. A check on 9 measured activation energies (of β-hydride elimination from alkyls of B, Al and Ga, and of the decay of SiH4, Si2H6 and GeH4) missed its marks, as only 5 gave a saddle in PBE0. With ωB97M-V added for such saddles, 9 of the same cases give one, and ωB97M-V is off by a mean of 10 kJ/mol (6.3%), and most on Si2H6, whose saddle lies under its products. Its changes between like molecules are 83% off, and too few are clear for a verdict.", "notes": ["In enthalpy the saddle lies below the separate products, so parting those takes more than this barrier."], "from_the_separate_reactants_to_the_saddle_without_tunnelling": {"enthalpy_at_298_K_kJ_per_mol": {"ωB97M-V": 0.7, "PBE0-D3(BJ)": 2.3, "r²SCAN-D4": -5.0, "ωB97M(2)": 0.7, "CCSD(T)": 1.9}, "agreement": "The 5 values leave its sign open, as at least one is within 4 kJ/mol of zero. They span 7 kJ/mol.", "its_parts_kJ_per_mol": {"ωB97M-V electronic energy": 4.7, "spin–orbit shift": 0.4, "PBE0-D3(BJ) zero-point energy": 1.6, "heating to 298 K": -6.1}, "PBE0-D3(BJ)_entropy_at_298_K_J_per_mol_K": -142, "ωB97M-V_Gibbs_energy_at_1_bar_kJ_per_mol": {"298 K": 43, "500 K": 72, "700 K": 101}, "D3(BJ)_dispersion's_part_of_PBE0's_value_kJ_per_mol": -5.8}, "saddle_in_PBE0-D3(BJ)": {"imaginary_wavenumber_cm⁻¹": 402, "breaking": [{"bond": "O–H", "length_Å": 1.332, "order": 0.32}, {"bond": "Ta–F", "length_Å": 2.202, "order": 0.28}], "forming": [{"bond": "F–H", "length_Å": 1.066, "order": 0.45}, {"bond": "Ta–O", "length_Å": 2.039, "order": 0.62}], "moving_hydrogen's_intrinsic_charge_e": 0.45, "centre's_intrinsic_charge_e": 2.22, "atoms_Å": "Ta 0.000 0.000 0.000; F 1.216 0.302 1.343; F -1.262 -0.178 -1.796; F -1.095 1.415 0.578; F -1.141 -1.293 0.649; F 1.126 -1.191 -0.887; O 0.446 1.270 -1.532; H -0.582 0.601 -2.054; H 0.237 2.198 -1.401"}}, "rates": {"method": "Transition-state theory for this one path, with no tunnelling or recrossing, for a free precursor molecule in 100 Pa of the co-reactant. It's capped where the step or its reverse would outrun the collisions of hard spheres 5 Å across. Where the two bind by over about 90 kJ/mol, most of the precursor can be held as their complex, and reacts more slowly than this. It's the forward rate alone, in the high-pressure limit, so a small molecule at a reactor's pressure can be far slower, and a surface far faster. The rates aren't checked against measurements, and an error of 10 kJ/mol changes one 8-fold at 300 °C. The methods share their entropies, whose error can be tenfold too, and isn't in the spread.", "200 °C": {"log10_of_the_rate_per_s": {"ωB97M-V": 2.4, "PBE0-D3(BJ)": 2.3, "r²SCAN-D4": 3.1, "ωB97M(2)": 2.4, "CCSD(T)": 2.3}, "spread_across_methods_in_powers_of_ten": 0.8, "in_ωB97M-V": {"set_by": "the saddle", "ΔH_kJ_per_mol": 0, "log10_of_the_prefactor_of_exp(−ΔH/RT)_per_s": 2.5}}, "300 °C": {"log10_of_the_rate_per_s": {"ωB97M-V": 2.5, "PBE0-D3(BJ)": 2.4, "r²SCAN-D4": 3.1, "ωB97M(2)": 2.5, "CCSD(T)": 2.4}, "spread_across_methods_in_powers_of_ten": 0.7, "in_ωB97M-V": {"set_by": "the saddle", "ΔH_kJ_per_mol": 1, "log10_of_the_prefactor_of_exp(−ΔH/RT)_per_s": 2.6}}, "400 °C": {"log10_of_the_rate_per_s": {"ωB97M-V": 2.6, "PBE0-D3(BJ)": 2.5, "r²SCAN-D4": 3.1, "ωB97M(2)": 2.6, "CCSD(T)": 2.5}, "spread_across_methods_in_powers_of_ten": 0.6, "in_ωB97M-V": {"set_by": "the saddle", "ΔH_kJ_per_mol": 1, "log10_of_the_prefactor_of_exp(−ΔH/RT)_per_s": 2.7}}}, "species": [{"species": "TaF5", "name": "tantalum pentafluoride", "formula": "F5Ta", "spin": "singlet", "starts_relaxed": {"by the learned potential": 16, "by DFT, until clearly higher": 3}, "in_PBE0-D3(BJ)": {"bonds_to_the_centre": [{"ligand": "F", "count": 2, "distances_Å": {"Ta–F": 1.873}, "bond_order": 0.8, "relaxed_force_constant_N_per_m": 454, "ligand's_intrinsic_charge_e": -0.48}, {"ligand": "F", "count": 3, "distances_Å": {"Ta–F": 1.839}, "bond_order": 0.87, "relaxed_force_constant_N_per_m": 495, "ligand's_intrinsic_charge_e": -0.44}], "angles_degrees": {"F–Ta–F": [90, 120, 180]}, "centre's_charge_e": {"intrinsic": 2.27, "Bader": 3.25}, "dipole_moment_D": 0.01, "highest_filled_level_eV": -12.26, "orbital_gap_eV": 9.85, "zero_point_energy_kJ_per_mol": 29.5, "entropy_at_298_K_J_per_mol_K": 350, "strongest_harmonic_infrared_bands_[cm⁻¹,km/mol]": [[105, 9], [208, 47], [241, 27], [664, 292], [715, 344]], "atoms_Å": "Ta 0.000 0.000 0.000; F 1.099 0.159 1.508; F -1.099 -0.156 -1.509; F -0.525 1.751 0.200; F -0.945 -1.343 0.828; F 1.469 -0.407 -1.029"}}, {"species": "H2O", "name": "water", "formula": "H2O", "smiles": "O", "spin": "singlet"}, {"species": "TaF4(OH)", "name": "tetrafluoro(hydroxo)tantalum", "formula": "HF4OTa", "spin": "singlet", "starts_relaxed": {"by the learned potential": 24, "by DFT, until clearly higher": 4}, "in_PBE0-D3(BJ)": {"bonds_to_the_centre": [{"ligand": "F", "count": 2, "distances_Å": {"Ta–F": 1.85}, "bond_order": 0.84, "relaxed_force_constant_N_per_m": 471, "ligand's_intrinsic_charge_e": -0.46}, {"ligand": "F", "count": 1, "distances_Å": {"Ta–F": 1.873}, "bond_order": 0.8, "relaxed_force_constant_N_per_m": 447, "ligand's_intrinsic_charge_e": -0.48}, {"ligand": "F", "count": 1, "distances_Å": {"Ta–F": 1.885}, "bond_order": 0.77, "relaxed_force_constant_N_per_m": 420, "ligand's_intrinsic_charge_e": -0.5}, {"ligand": "OH", "count": 1, "distances_Å": {"Ta–O": 1.867}, "bond_order": 1.06, "relaxed_force_constant_N_per_m": 411, "ligand's_intrinsic_charge_e": -0.31}], "angles_degrees": {"F–Ta–F": [89, 90, 123, 178], "F–Ta–O": [91, 118]}, "centre's_charge_e": {"intrinsic": 2.2, "Bader": 3.21}, "dipole_moment_D": 2.15, "highest_filled_level_eV": -11.15, "orbital_gap_eV": 8.92, "zero_point_energy_kJ_per_mol": 58.2, "entropy_at_298_K_J_per_mol_K": 372, "strongest_harmonic_infrared_bands_[cm⁻¹,km/mol]": [[366, 124], [569, 156], [664, 245], [699, 175], [3908, 227]], "atoms_Å": "Ta 0.000 0.000 0.000; F 1.756 -0.328 -0.482; F -0.582 -1.324 -1.191; F -0.854 -0.869 1.392; F 0.615 1.289 1.230; O -0.945 1.310 -0.937; H -0.976 2.242 -0.713"}}, {"species": "HF", "name": "hydrogen fluoride", "formula": "HF", "smiles": "F", "spin": "singlet"}], "run_times": ["search over shapes, conformers and spins, with the learned potential OrbMol-v2, 4 runs (2 to 7 atoms): 10 to 31 s each on 4 vCPUs (AMD EPYC, Intel Xeon).", "PBE0-D3(BJ) relaxations and vibrations, in the DFT code, 4 runs (2 to 7 atoms): 4 to 383 s each on 4 vCPUs (AMD EPYC).", "single points in four functionals, with PBE0's charges and bond orders, in the DFT code, 5 runs (2 to 9 atoms): 9 to 84 s each on 4 vCPUs (AMD EPYC).", "PBE0 single points without and with spin–orbit coupling, in the DFT code, 5 runs (2 to 9 atoms): 3 to 7 s each on 4 vCPUs (AMD EPYC).", "CCSD(T) in a triple-zeta basis, and MP2 in a quadruple-zeta one, in the DFT code, 3 runs (6 to 9 atoms): 29 to 86 s each on 16 vCPUs (AMD EPYC).", "CCSD(T) in a triple-zeta basis, and MP2 in a quadruple-zeta one, in the DFT code, 2 runs (2 to 3 atoms): 3 s each on 4 vCPUs (AMD EPYC).", "search for the saddle point, with the learned potential OrbMol-v2 (9 atoms): 74 s on 4 vCPUs (Intel Xeon).", "PBE0-D3(BJ) saddle search and vibrations, in the DFT code (9 atoms): 541 s on 4 vCPUs (AMD EPYC)."]}